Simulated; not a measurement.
{"formula": "Bi4Se3S3", "space_group": "Pmc2_1", "property": "lattice thermal conductivity", "of": {"temperature_K": 600}, "method": {"name": "the phonons' Boltzmann equation with three-phonon, four-phonon and isotope scattering, and wave-like tunnelling between branches, on forces from r²SCAN+rVV10", "program": "The DFT code, phono3py 4.13 and FourPhonon 1.3, with our own scripts for the force constants", "known_error": "In our tests near 300 K, some in PBEsol, crystals that were too anharmonic for this method or had imaginary modes came out at 0.3 to 4 times the measured value."}, "notes": ["Se and S are ordered here on sites with like surroundings, over which a real sample may mix them at random. The conductivity is the ordered model's. Scattering by disorder is left out, so the disordered alloy's may be several times lower, above all where it mixes unlike masses.", "An element's sites are numbered in the order in which the structure lists them.", "Wavevectors q are in the reciprocal axes of the conventional cell.", "The vibrations are calculated without spin–orbit coupling, which can shift them with such heavy atoms.", "The remaining notes are on the crystal's structure and ground state.", "Without spin–orbit coupling, the gap in r²SCAN+rVV10 of a compound of Pb, Bi or Po can be far wider than the real one, as it is in PbTe and Bi₂Te₃.", "With spin–orbit coupling a gap in r²SCAN+rVV10 is usually too narrow, so it needn't be nearer the real one than the gap without."], "caution": "Some of these results are doubtful; see the notes after them.", "values": {"conductivity_W_per_m_K": null}, "structure": {"cell": {"a": 4.062, "b": 11.312, "c": 11.572}, "sites": [["Bi", "2a", 0, 0.0877, 0], ["Bi", "2a", 0, 0.2911, 0.3265], ["Bi", "2b", 0.5, 0.2114, 0.6505], ["Bi", "2b", 0.5, 0.4215, 0.9702], ["Se", "2a", 0, 0.0469, 0.7099], ["Se", "2a", 0, 0.3846, 0.5433], ["Se", "2b", 0.5, 0.1177, 0.4337], ["S", "2a", 0, 0.3075, 0.8651], ["S", "2b", 0.5, 0.1991, 0.1063], ["S", "2b", 0.5, 0.4456, 0.2738]], "relaxed_in": "r²SCAN+rVV10", "starting_structure": "a calculated one from the Materials Project"}, "ground_state": {"method": "r²SCAN+rVV10", "program": "dft", "energy_above_hull_meV_per_atom": 11, "magnetic_order": "none"}, "notes_on_the_results": {"notes": ["The conductivity isn't settled, since at 600 K the calculated widths of its phonons are on average 9.1% of their frequencies, and we trust this perturbation theory only up to 8%. The fitted force constants give no imaginary phonon.", "Much of the heat would pass by tunnelling between modes, which this method overestimates in a crystal of weakly bound layers, chains or molecules. The solution itself came to 0.60 W/(m K), as a mean over directions. That and the figures below may be far off, and count as no values. In our tests, crystals that were too anharmonic mostly came out at 0.4 to 0.9 times their measured conductivities, but CuI at 4 times. The force constants were fitted to the forces in 70 randomly displaced supercells, with Born charges found by perturbation theory with r²SCAN.", "By direction, the solution came to 0.93 W/(m K) along a, 0.58 along b and 0.28 along c. The lowest isn't settled, since much of it is tunnelling between modes, which this method overestimates across weakly bound layers or chains.", "The heat capacity is 1.54 MJ/(m³ K). In displacements as large as classical thermal motion's, the cubic forces are 27% of the harmonic ones. The strongest bonds set that figure, which says little of a loosely held atom. Over all the modes, most of which carry little heat, the phonons' widths are on average 9.1% of their frequencies. Four-phonon collisions make 16% of the scattering of those that carry the heat.", "Half of the heat is carried by phonons below 25 cm⁻¹, and nine tenths below 86, in a spectrum that reaches 278. Half is carried by free paths of over 7.5 nm, in modes that hold 0.89% of the heat capacity. Half is carried by phonons that are faster than 1.4 km/s, and half by those that live longer than 5.3 ps. These medians follow whichever modes still carry the heat, so more scattering can raise them.", "By frequency, in steps of 20 cm⁻¹ from zero, the shares of the heat are 31, 38, 11, 8, 4, 2 and 1%, with 4% above 140. By branch, counted from the lowest at each wavevector, the first 6 carry 21, 17, 17, 9, 3 and 2%, and the other 54 together 31%.", "These are the 8 modes with the largest shares of the heat on this mesh of 325 wavevectors, each with its number of equivalent wavevectors, its frequency, speed and lifetime, and their joint share: branch 3 at q = (1/13, 0, 0), ×2, 21 cm⁻¹, 3.2 km/s, 17 ps, 4.5%; branch 3 at q = (1/13, 0, 1/5), ×4, 22 cm⁻¹, 2.8 km/s, 11 ps, 3.7%; branch 3 at q = (0, 1/5, 0), ×2, 18 cm⁻¹, 2.9 km/s, 11 ps, 2.3%; branch 2 at q = (1/13, 1/5, 0), ×4, 15 cm⁻¹, 1.6 km/s, 20 ps, 2.1%; branch 4 at q = (1/13, 1/5, 0), ×4, 29 cm⁻¹, 2.9 km/s, 5.8 ps, 2.0%; branch 1 at q = (0, 1/5, 0), ×2, 11 cm⁻¹, 1.8 km/s, 27 ps, 2.0%; branch 1 at q = (1/13, 1/5, 0), ×4, 13 cm⁻¹, 1.7 km/s, 16 ps, 2.0%; branch 3 at q = (0, 0, 1/5), ×2, 13 cm⁻¹, 2.2 km/s, 18 ps, 1.9%. The modes nearest Γ also stand for the longer waves that the mesh misses, so their shares, and those of the lowest frequencies, depend on the mesh. The four-phonon rates are sampled at random, so the lifetime and share of a mode that is scattered mostly that way can be far off.", "It would be 13% higher without four-phonon scattering, the same with one isotope of each element, and 1% lower by relaxation times, which treat every collision as resisting the flow. Tunnelling between modes gives 38% of it, or 0.23 W/(m K), which is left out of the shares of the heat above. Our own correction for the longest sound waves, which phono3py's mesh samples poorly, gives 9% of the conductivity. In grains of 100 nm, whose walls scatter every phonon, it is 0.55 W/(m K), or 92% as much. That includes 0.23 W/(m K) of tunnelling, which was calculated again with the walls' scattering added to the modes' widths. Of the heat in those grains, tunnelling aside, half is carried below 29 cm⁻¹ and nine tenths below 91, and the lowest three branches carry 50%. Tunnelling isn't calculated again for the mean values without four-phonon scattering and with one isotope of each element, but is held at 0.23 W/(m K).", "By the fitted force constants, the lowest optical mode at Γ is 16 cm⁻¹, moving the atoms mostly along a, with 77% of its kinetic energy on Bi (27% on Bi2 and 22% on Bi3) and 16% on Se; and the lowest mode of the waves that double the cell, at q = (0, 0, 1/2), is 12 cm⁻¹, moving the atoms mostly along a, with 74% of its kinetic energy on Bi (23% on Bi2 and 20% on Bi3) and 18% on Se. Under 40 cm⁻¹ the fit can be off by tens of cm⁻¹, and can hide a weak instability. A mode can be low because its atoms are heavy, so these shares needn't show which atom is held most loosely.", "At 600 K its phonons are strongly damped. Heat then also shifts their frequencies, which is left out, and can change the value by a third or more.", "A separate calculation of its harmonic spectrum, by frozen waves, found no imaginary mode at its own wavevectors."]}, "run_times": {"this_property": ["Drawing of randomly displaced supercells: 1 s on 4 vCPUs (AMD EPYC).", "r²SCAN+rVV10 single point, 74 runs: from 22 s (80 atoms, 4 k-points) to 78 s (100 atoms, 2×2×2 k-mesh) on 16 vCPUs, summing to 46 min.", "r²SCAN DFPT permittivity and Born charges with their ground state (20 atoms, 40 k-points, further k-points of its own for the field's response): 3.5 min on 16 vCPUs (AMD EPYC).", "phono3py and FourPhonon, phonon Boltzmann transport with three-phonon scattering and randomly sampled four-phonon processes, after a fit of force constants to given forces (20 atoms, 325 three-phonon q-points): 4.4 min on 16 vCPUs (AMD EPYC).", "Together these used 15 vCPU-hours."]}}